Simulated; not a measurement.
{"formula": "La2Pd3CuSn4", "space_group": "P-4m2", "property": "Bader charges", "method": {"name": "r²SCAN, with Bader's analysis of the density", "program": "our DFT code", "known_error": "In our tests on over 100 crystals, our DFT code's and VASP's mean charges of an element differed by 0.01 e in the median, and by about 0.3 e at most, in perchlorates, where our DFT code's match a calculation with all the electrons."}, "notes": ["Sites are numbered by element in the order of the structure's list, and are given only where an element's atoms differ by 0.05 e or more.", "A Bader charge is not an oxidation state: in a salt it's usually smaller, and in an alloy it also counts how the atoms share the space.", "Our own script averages the atoms' charges, and gives any maximum of the density on a bond between two like atoms of a non-metal or metalloid to those atoms.", "Electrons between the atoms, as in an electride, count as an atom's unless the density has a maximum there.", "The values leave out spin–orbit coupling."], "structure": {"cell": {"a": 4.553, "c": 10.838}, "sites": [["La", "2g", 0, 0.5, 0.2397], ["Pd", "1a", 0, 0, 0], ["Pd", "2g", 0, 0.5, 0.6319], ["Cu", "1b", 0.5, 0.5, 0], ["Sn", "1c", 0.5, 0.5, 0.5], ["Sn", "1d", 0, 0, 0.5], ["Sn", "2g", 0, 0.5, 0.8745]], "relaxed_in": "r²SCAN", "starting_structure": "a calculated one from the Alexandria database"}, "values": {"mean_charges_e": {"La": 1.59, "Pd": -0.99, "Cu": -0.32, "Sn": 0.03}, "charges_of_unlike_sites_e": {"Pd1": -0.88, "Pd2": -1.05, "Sn1": 0.18, "Sn2": 0.17, "Sn3": -0.12}, "mean_basin_volumes_Å3": {"La": 23.5, "Pd": 22.7, "Cu": 17.0, "Sn": 23.1}}, "ground_state": {"method": "r²SCAN", "program": "our DFT code", "energy_above_hull_meV_per_atom": 4, "magnetic_order": "none"}, "run_times": {"this_property": ["Our DFT code, r²SCAN single point with Bader charges (10 atoms, 384 k-points): 43 s on 4 vCPUs (AMD EPYC)."]}}